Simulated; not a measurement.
{"material": "TiPt₈ on SiGe(110)", "family": "metallic compounds on silicon and germanium", "design": {"semiconductor": "SiGe", "face": "(110)", "contact": "TiPt8"}, "name": "TiPt₈ on SiGe(110)", "semiconductor": "SiGe", "semiconductor_face": "(110)", "contact": "TiPt8", "contact_structure": "relaxed from COD 1522696", "contact_space_group": "I4/mmm", "spin": "none, so any magnetic order is left out", "terminating_element": null, "segregated_element": null, "method": "Periodic cells of alternating semiconductor and contact, each with two interfaces and its own orientation of the contact, which takes the strain. The learned potential PET-MAD chose each cell's endings and arrangement. Our DFT code then relaxed all but the semiconductor's middle in r²SCAN (PAW, 480 eV). A barrier joins r²SCAN's Fermi level to the bulk's HSE06 band edges through the electrostatic potential in that middle, with spin–orbit coupling in the valence edge. It and the interface energy are means of the cell's two interfaces. The interface energy is against the bulk semiconductor and the strained contact, whose strain energy is the learned potential's, at the chemical potentials given, which are in the middle of any range that is left free, and against the pure element for any added atoms. That with no reservoir has each cell at the potentials that favour it least, of those that the two crystals allow. A relaxation has settled once its forces are under 0.12 eV/Å and the next step promises under 0.03 eV, or once they are under 0.35 eV/Å and two steps have gained under 0.03 eV.", "check_against_measurements": {"summary": "This method failed its comparison with measurements on such contacts. Against published barriers of 12 compound contacts on Si and Ge, half of them sputtered nitrides and most with one reading, it was 0.30 eV off (root mean square). The difference between two contacts was 0.36 eV off, which is worse than the 0.26 eV of predicting none, and had the right sign in only 7 of 18 pairs that differ by 0.2 eV or more. Three of the nitrides, including the worst miss, had an amorphous layer at the interface, which the calculation lacks, but it fails without them too. SiGe and interface energies are unchecked. So these values are this method's, and aren't known to be a real contact's.", "properties": {}}, "notes": ["every interface is clean and at 0 K; the search lets the outer 3 to 4 Å of each crystal mix, which for a reactive metal can take up most or all of the contact, as that may be only 11 Å thick", "the search is short and can miss the lowest arrangement, and the barriers have no image lowering or band bending", "the k-mesh is shifted to leave out the zone's centre, so states at a band's very edge aren't sampled; a negative barrier means that the Fermi level lies in the band, and its size is rough", "VASP supplied the band edges' small steps from the k-mesh to the true extrema, and the spin–orbit shift", "SiGe is an ordered crystal, which stands for the alloy with equal parts"], "caution": "Some of these results are doubtful; see the notes after them.", "electron_barrier_eV": 0.73, "hole_barrier_eV": 0.31, "hse06_band_gap_eV": 1.03, "interface_energy_J_per_m2": -1.71, "interface_energy_with_no_reservoir_J_per_m2": -1.32, "values_are": "means over the cells", "cells_without_a_result": 0, "barrier_standard_error_eV": 0.15, "barrier_standard_error_is": "from the difference between a cell's two interfaces", "chemical_potentials_against_the_elements_eV": {"Si": 0.01, "Ge": 0.01, "Ti": -2.25, "Pt": -0.27}, "cells": [{"contact_face": "(110)", "contact_strains_percent": [0.3, -6.1], "area_angstrom2": 87.0, "formula": "Ge51Pt87Si52Ti9", "electron_barrier_eV": 0.73, "hole_barrier_eV": 0.31, "interface_energy_J_per_m2": -1.71, "rough_electron_barriers_at_the_semiconductors_upper_and_lower_faces_from_the_field_in_its_middle_eV": [0.57, 0.88], "depth_of_the_deepest_atom_whose_bonding_differs_from_the_bulks_angstrom": 5.9, "k_mesh": [4, 2, 1], "largest_force_eV_per_angstrom": 0.095, "relaxation_settled": true, "thickest_mixed_layer_angstrom": 7.9, "contact_atoms": 96, "contact_atoms_over_3.6_angstrom_from_the_semiconductors": 32, "structure_from_the_learned_potential": {"lattice_angstrom": [[7.841, 0.0, 0.0], [0.0, 11.089, 0.0], [3.015, -2.12, 40.923]], "species": ["Si", "Ge", "Pt", "Pt", "Pt", "Si", "Pt", "Pt", "Pt", "Pt", "Pt", "Pt", "Si", "Pt", "Si", "Ge", "Si", "Pt", "Pt", "Pt", "Ge", "Pt", "Si", "Pt", "Pt", "Pt", "Si", "Ge", "Pt", "Pt", "Si", "Pt", "Ge", "Pt", "Ge", "Ge", "Pt", "Si", "Si", "Si", "Si", "Ge", "Ge", "Ge", "Ge", "Si", "Si", "Si", "Si", "Ge", "Ge", "Ge", "Ge", "Si", "Si", "Si", "Si", "Ge", "Ge", "Ge", "Ge", "Si", "Si", "Si", "Si", "Ge", "Ge", "Ge", "Ge", "Si", "Si", "Si", "Si", "Ge", "Ge", "Ge", "Ge", "Si", "Si", "Si", "Si", "Ge", "Ge", "Ge", "Ge", "Si", "Si", "Si", "Si", "Ge", "Ge", "Ge", "Ge", "Si", "Si", "Si", "Si", "Ge", "Ge", "Ge", "Ge", "Ge", "Ge", "Ge", "Si", "Si", "Si", "Si", "Ge", "Si", "Pt", "Pt", "Pt", "Ge", "Pt", "Si", "Ge", "Ge", "Pt", "Pt", "Ge", "Ge", "Si", "Pt", "Ge", "Pt", "Pt", "Pt", "Pt", "Si", "Pt", "Ti", "Ge", "Si", "Pt", "Pt", "Ge", "Si", "Si", "Pt", "Pt", "Pt", "Pt", "Pt", "Pt", "Pt", "Pt", "Pt", "Pt", "Pt", "Si", "Ti", "Ti", "Ti", "Ti", "Pt", "Pt", "Pt", "Pt", "Pt", "Pt", "Pt", "Pt", "Pt", "Pt", "Pt", "Pt", "Pt", "Pt", "Pt", "Pt", "Pt", "Pt", "Pt", "Pt", "Pt", "Pt", "Pt", "Pt", "Pt", "Pt", "Pt", "Pt", "Pt", "Pt", "Pt", "Pt", "Ti", "Ti", "Ti", "Ti", "Pt", "Pt", "Pt", "Pt", "Pt", "Pt", "Pt", "Pt"], "cartesian_positions_angstrom": [[1.505, 0.735, -15.413], [1.71, 7.834, -14.977], [5.461, 4.296, -14.92], [1.482, 4.455, -15.006], [3.241, 2.339, -14.756], [5.167, 7.207, -14.759], [-0.306, 2.297, -14.822], [5.362, 0.553, -14.859], [-0.352, 6.537, -14.942], [4.014, 9.25, -14.796], [3.242, 6.97, -13.271], [6.682, 8.872, -13.578], [7.435, 4.25, -13.517], [1.453, 10.119, -13.8], [7.266, 0.286, -13.47], [3.446, 4.537, -13.541], [3.464, 0.393, -13.243], [5.875, 6.045, -12.625], [0.97, 5.707, -12.14], [1.431, 1.523, -12.349], [0.803, 8.239, -12.072], [5.423, 10.823, -11.937], [5.241, 8.29, -11.694], [3.105, 9.311, -11.626], [7.375, 3.499, -11.244], [2.848, 3.782, -11.254], [5.149, 4.424, -11.007], [7.228, 1.004, -10.789], [5.078, 2.067, -10.152], [7.105, 9.011, -10.226], [2.47, 1.832, -9.959], [5.62, 6.694, -9.937], [3.928, 10.861, -9.805], [1.781, 7.303, -9.928], [0.014, 5.619, -9.76], [3.428, 5.608, -9.49], [1.273, -0.244, -9.978], [5.951, 8.189, -8.074], [5.683, 2.816, -8.005], [1.923, 2.757, -7.831], [2.061, 8.285, -7.84], [7.756, 4.073, -7.822], [4.059, 9.604, -7.72], [3.783, 4.199, -7.556], [0.195, 9.756, -7.921], [-0.05, 0.005, -5.929], [0.006, 5.517, -5.894], [3.934, 0.004, -5.872], [3.954, 5.654, -5.76], [5.956, 6.982, -5.929], [5.854, 1.432, -5.964], [1.953, 6.931, -5.86], [1.935, 1.345, -5.885], [1.96, 2.772, -3.921], [1.96, 8.317, -3.921], [5.881, 2.772, -3.921], [5.881, 8.317, -3.921], [0.0, 9.703, -3.921], [0.0, 4.158, -3.921], [3.921, 9.703, -3.921], [3.921, 4.158, -3.921], [3.921, 5.545, -1.96], [3.921, 0.0, -1.96], [0.0, 5.545, -1.96], [0.0, 0.0, -1.96], [1.96, 1.386, -1.96], [1.96, 6.931, -1.96], [5.881, 1.386, -1.96], [5.881, 6.931, -1.96], [5.881, 8.317, 0.0], [5.881, 2.772, 0.0], [1.96, 8.317, 0.0], [1.96, 2.772, 0.0], [3.921, 4.158, 0.0], [3.921, 9.703, 0.0], [0.0, 4.158, 0.0], [0.0, 9.703, 0.0], [0.0, 0.0, 1.96], [0.0, 5.545, 1.96], [3.921, 0.0, 1.96], [3.921, 5.545, 1.96], [5.881, 6.931, 1.96], [5.881, 1.386, 1.96], [1.96, 6.931, 1.96], [1.96, 1.386, 1.96], [1.96, 2.772, 3.921], [1.96, 8.317, 3.921], [5.881, 2.772, 3.921], [5.881, 8.317, 3.921], [0.0, 9.703, 3.921], [0.0, 4.158, 3.921], [3.921, 9.703, 3.921], [3.921, 4.158, 3.921], [3.907, 5.49, 5.956], [3.942, 0.027, 5.824], [-0.057, 5.594, 5.877], [0.012, -0.011, 5.888], [1.962, 1.346, 5.789], [1.963, 6.897, 5.888], [5.894, 1.371, 5.866], [5.806, 6.94, 5.942], [7.679, 4.063, 7.726], [3.935, 9.772, 7.75], [0.18, 9.805, 7.918], [2.074, 8.328, 7.82], [1.352, 1.609, 9.561], [5.784, 2.62, 7.898], [1.888, 2.796, 7.665], [3.877, 4.102, 7.985], [5.982, 8.626, 8.181], [6.772, 6.476, 8.306], [0.972, 5.177, 9.625], [7.945, 10.896, 10.13], [2.29, 7.25, 9.983], [5.046, 10.145, 9.91], [6.037, 1.277, 9.854], [2.534, 2.799, 11.252], [5.468, 6.55, 10.331], [3.626, 4.911, 10.333], [7.76, 2.71, 11.168], [5.347, 3.465, 11.318], [2.77, 10.417, 11.024], [0.126, 5.059, 11.722], [4.36, 1.156, 11.679], [6.582, 9.319, 11.738], [1.199, 8.76, 11.907], [4.172, 8.156, 11.825], [6.702, 6.88, 12.55], [2.159, 6.194, 12.383], [0.1, 2.04, 13.631], [6.498, 4.124, 13.411], [4.495, 6.342, 13.809], [2.557, 4.342, 13.894], [5.045, 2.095, 13.802], [6.511, 11.155, 13.377], [2.528, 1.942, 13.723], [4.46, 9.53, 13.998], [0.68, 9.653, 14.121], [0.595, 6.244, 14.204], [0.674, 4.135, 15.53], [4.478, 4.08, 15.422], [4.328, 11.623, 15.547], [2.569, 9.633, 15.639], [0.587, 7.892, 15.814], [0.801, 11.633, 15.487], [6.491, 9.721, 15.697], [4.556, 7.834, 15.823], [2.597, 6.086, 15.747], [6.458, 6.007, 15.552], [6.522, 2.25, 15.685], [2.569, 2.36, 16.138], [0.597, 5.981, 17.886], [4.545, 5.976, 17.868], [2.574, 11.432, 17.903], [6.486, 11.594, 17.769], [6.49, 4.212, 17.679], [2.574, 4.242, 17.734], [0.574, 9.837, 17.755], [4.567, 9.827, 17.757], [6.489, 7.767, 17.774], [2.573, 7.827, 17.833], [0.678, 2.233, 17.73], [4.471, 2.249, 17.724], [6.487, 5.973, 19.765], [2.574, 5.998, 19.796], [0.601, 11.559, 19.794], [4.541, 11.574, 19.777], [0.611, 4.156, 19.791], [4.529, 4.164, 19.782], [2.576, 9.73, 19.838], [6.486, 9.736, 19.788], [0.601, 7.838, 19.778], [4.539, 7.823, 19.796], [2.565, 2.283, 19.811], [6.498, 2.294, 19.76], [0.605, 2.269, 21.937], [4.536, 2.301, 21.886], [2.583, 7.834, 21.901], [6.494, 7.834, 21.864], [0.612, 9.712, 21.921], [4.541, 9.706, 21.884], [2.574, 4.173, 21.899], [6.489, 4.157, 21.901], [0.62, 5.998, 21.91], [4.531, 6.037, 21.979], [2.561, 11.555, 21.944], [6.501, 11.532, 21.929], [2.498, 5.977, 23.804], [6.595, 6.046, 23.741], [4.524, 11.658, 23.759], [0.618, 11.439, 23.977], [0.525, 4.223, 24.008], [4.624, 4.253, 23.96], [2.691, 9.659, 23.904], [6.4, 9.647, 23.939], [0.709, 7.763, 23.976], [4.509, 7.563, 24.291], [2.536, 2.248, 23.955], [6.532, 2.174, 23.992]]}, "structure_relaxed_in_r2scan": {"lattice_angstrom": [[7.841, 0.0, 0.0], [0.0, 11.089, 0.0], [3.013, -2.078, 40.888]], "species": ["Si", "Ge", "Pt", "Pt", "Pt", "Si", "Pt", "Pt", "Pt", "Pt", "Pt", "Pt", "Si", "Pt", "Si", "Ge", "Si", "Pt", "Pt", "Pt", "Ge", "Pt", "Si", "Pt", "Pt", "Pt", "Si", "Ge", "Pt", "Pt", "Si", "Pt", "Ge", "Pt", "Ge", "Ge", "Pt", "Si", "Si", "Si", "Si", "Ge", "Ge", "Ge", "Ge", "Si", "Si", "Si", "Si", "Ge", "Ge", "Ge", "Ge", "Si", "Si", "Si", "Si", "Ge", "Ge", "Ge", "Ge", "Si", "Si", "Si", "Si", "Ge", "Ge", "Ge", "Ge", "Si", "Si", "Si", "Si", "Ge", "Ge", "Ge", "Ge", "Si", "Si", "Si", "Si", "Ge", "Ge", "Ge", "Ge", "Si", "Si", "Si", "Si", "Ge", "Ge", "Ge", "Ge", "Si", "Si", "Si", "Si", "Ge", "Ge", "Ge", "Ge", "Ge", "Ge", "Ge", "Si", "Si", "Si", "Si", "Ge", "Si", "Pt", "Pt", "Pt", "Ge", "Pt", "Si", "Ge", "Ge", "Pt", "Pt", "Ge", "Ge", "Si", "Pt", "Ge", "Pt", "Pt", "Pt", "Pt", "Si", "Pt", "Ti", "Ge", "Si", "Pt", "Pt", "Ge", "Si", "Si", "Pt", "Pt", "Pt", "Pt", "Pt", "Pt", "Pt", "Pt", "Pt", "Pt", "Pt", "Si", "Ti", "Ti", "Ti", "Ti", "Pt", "Pt", "Pt", "Pt", "Pt", "Pt", "Pt", "Pt", "Pt", "Pt", "Pt", "Pt", "Pt", "Pt", "Pt", "Pt", "Pt", "Pt", "Pt", "Pt", "Pt", "Pt", "Pt", "Pt", "Pt", "Pt", "Pt", "Pt", "Pt", "Pt", "Pt", "Pt", "Ti", "Ti", "Ti", "Ti", "Pt", "Pt", "Pt", "Pt", "Pt", "Pt", "Pt", "Pt"], "cartesian_positions_angstrom": [[1.508, 0.723, -15.418], [1.67, 7.879, -14.978], [5.476, 4.282, -14.883], [1.488, 4.454, -14.948], [3.233, 2.343, -14.753], [5.156, 7.221, -14.772], [-0.299, 2.29, -14.81], [5.358, 0.544, -14.848], [-0.35, 6.522, -14.908], [3.999, 9.254, -14.763], [3.207, 6.939, -13.334], [6.687, 8.851, -13.581], [7.422, 4.192, -13.446], [1.449, 10.148, -13.783], [7.274, 0.307, -13.446], [3.472, 4.497, -13.48], [3.485, 0.384, -13.223], [5.845, 6.062, -12.66], [0.926, 5.713, -12.167], [1.499, 1.537, -12.329], [0.806, 8.269, -12.049], [5.471, 10.792, -11.928], [5.293, 8.294, -11.675], [3.158, 9.28, -11.67], [7.391, 3.466, -11.188], [2.854, 3.797, -11.197], [5.179, 4.431, -11.004], [7.226, 1.007, -10.755], [5.065, 2.061, -10.173], [7.127, 8.963, -10.167], [2.466, 1.809, -9.957], [5.605, 6.689, -9.93], [3.906, 10.835, -9.823], [1.788, 7.318, -9.924], [0.031, 5.647, -9.784], [3.425, 5.628, -9.477], [1.272, -0.265, -10.009], [5.943, 8.185, -8.068], [5.655, 2.81, -8.003], [1.895, 2.746, -7.83], [2.056, 8.267, -7.816], [7.734, 4.068, -7.842], [4.048, 9.589, -7.723], [3.756, 4.191, -7.557], [0.235, 9.775, -7.918], [-0.068, 0.014, -5.917], [0.02, 5.509, -5.894], [3.931, 0.001, -5.873], [3.96, 5.648, -5.755], [5.976, 6.974, -5.928], [5.838, 1.446, -5.966], [1.964, 6.921, -5.852], [1.923, 1.34, -5.884], [1.96, 2.772, -3.921], [1.96, 8.317, -3.921], [5.881, 2.772, -3.921], [5.881, 8.317, -3.921], [0.0, 9.703, -3.921], [0.0, 4.158, -3.921], [3.921, 9.703, -3.921], [3.921, 4.158, -3.921], [3.921, 5.545, -1.96], [3.921, 0.0, -1.96], [0.0, 5.545, -1.96], [0.0, 0.0, -1.96], [1.96, 1.386, -1.96], [1.96, 6.931, -1.96], [5.881, 1.386, -1.96], [5.881, 6.931, -1.96], [5.881, 8.317, 0.0], [5.881, 2.772, 0.0], [1.96, 8.317, 0.0], [1.96, 2.772, 0.0], [3.921, 4.158, 0.0], [3.921, 9.703, 0.0], [0.0, 4.158, 0.0], [0.0, 9.703, 0.0], [0.0, 0.0, 1.96], [0.0, 5.545, 1.96], [3.921, 0.0, 1.96], [3.921, 5.545, 1.96], [5.881, 6.931, 1.96], [5.881, 1.386, 1.96], [1.96, 6.931, 1.96], [1.96, 1.386, 1.96], [1.96, 2.772, 3.921], [1.96, 8.317, 3.921], [5.881, 2.772, 3.921], [5.881, 8.317, 3.921], [0.0, 9.703, 3.921], [0.0, 4.158, 3.921], [3.921, 9.703, 3.921], [3.921, 4.158, 3.921], [3.897, 5.474, 5.964], [3.948, 0.039, 5.828], [-0.04, 5.573, 5.875], [0.021, 0.003, 5.876], [1.968, 1.36, 5.802], [1.966, 6.9, 5.893], [5.901, 1.384, 5.864], [5.804, 6.903, 5.924], [7.697, 4.05, 7.747], [3.925, 9.777, 7.755], [0.165, 9.8, 7.89], [2.066, 8.339, 7.82], [1.365, 1.646, 9.609], [5.785, 2.609, 7.907], [1.905, 2.794, 7.686], [3.891, 4.106, 7.983], [5.968, 8.624, 8.102], [6.812, 6.49, 8.279], [0.972, 5.182, 9.647], [7.969, 10.892, 10.092], [2.288, 7.254, 9.972], [5.089, 10.088, 9.937], [6.045, 1.251, 9.848], [2.602, 2.8, 11.304], [5.463, 6.599, 10.273], [3.675, 4.935, 10.306], [7.771, 2.683, 11.23], [5.349, 3.42, 11.289], [2.726, 10.459, 10.892], [0.086, 5.021, 11.721], [4.39, 1.08, 11.688], [6.661, 9.3, 11.749], [1.262, 8.79, 11.916], [4.083, 8.124, 11.809], [6.641, 6.858, 12.514], [2.113, 6.17, 12.337], [0.081, 2.038, 13.649], [6.453, 4.116, 13.411], [4.454, 6.34, 13.809], [2.562, 4.338, 13.859], [5.031, 2.061, 13.813], [6.494, 11.127, 13.426], [2.52, 1.909, 13.722], [4.442, 9.536, 13.954], [0.732, 9.662, 14.107], [0.606, 6.316, 14.167], [0.685, 4.118, 15.458], [4.466, 4.088, 15.398], [4.345, 11.639, 15.605], [2.586, 9.671, 15.66], [0.606, 7.924, 15.807], [0.772, 11.628, 15.515], [6.486, 9.739, 15.754], [4.551, 7.843, 15.787], [2.59, 6.062, 15.777], [6.484, 6.011, 15.51], [6.516, 2.266, 15.707], [2.567, 2.392, 16.131], [0.596, 5.983, 17.888], [4.541, 5.99, 17.864], [2.577, 11.465, 17.909], [6.485, 11.598, 17.787], [6.486, 4.252, 17.654], [2.576, 4.239, 17.746], [0.593, 9.849, 17.75], [4.553, 9.825, 17.749], [6.49, 7.766, 17.751], [2.575, 7.813, 17.822], [0.677, 2.248, 17.726], [4.47, 2.268, 17.741], [6.485, 5.986, 19.749], [2.568, 5.999, 19.792], [0.599, 11.578, 19.791], [4.542, 11.575, 19.782], [0.596, 4.163, 19.799], [4.533, 4.174, 19.798], [2.566, 9.734, 19.82], [6.492, 9.735, 19.778], [0.604, 7.841, 19.77], [4.535, 7.832, 19.788], [2.561, 2.299, 19.812], [6.493, 2.313, 19.738], [0.608, 2.283, 21.948], [4.531, 2.307, 21.898], [2.575, 7.844, 21.896], [6.486, 7.849, 21.868], [0.609, 9.712, 21.933], [4.532, 9.707, 21.898], [2.572, 4.171, 21.91], [6.488, 4.15, 21.92], [0.606, 6.005, 21.921], [4.535, 6.04, 21.981], [2.561, 11.558, 21.938], [6.503, 11.544, 21.911], [2.506, 5.996, 23.779], [6.574, 6.038, 23.736], [4.539, 11.68, 23.752], [0.608, 11.46, 23.975], [0.562, 4.225, 23.992], [4.603, 4.252, 23.968], [2.652, 9.674, 23.9], [6.414, 9.68, 23.924], [0.69, 7.744, 23.988], [4.515, 7.621, 24.231], [2.54, 2.23, 23.974], [6.53, 2.185, 24.001]]}}], "notes_on_the_results": {"notes": ["in its cell the two crystals have mixed, so the interface isn't abrupt: the barrier there is that of the mixed layer found, and not of the contact's own crystal and face, and the interface energy includes the heat of that reaction, as far as this thin cell and short search let it go", "the search could add or remove atoms at the chemical potentials given, as if from a reservoir, and the interface energy includes what that gained; had the two crystals been their only source, with pure elements left over, the same cells would give −1.32 J/m², or less if those elements reacted in turn"]}, "run_times": ["structure search with the learned potential PET-MAD, 2 runs (196 to 199 atoms): 884 to 886 s each on 16 vCPUs (Intel Xeon).", "r²SCAN relaxation in our DFT code (199 atoms): 473 s on 16 vCPUs (AMD EPYC).", "r²SCAN single point in our DFT code (199 atoms): 887 s on 60 vCPUs (Intel Xeon)."]}